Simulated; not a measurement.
{"formula": "K2WCl6", "space_group": "C2/m", "property": "vacancy", "of": {"defect": "Cl vacancy", "charge": 0}, "method": {"name": "r²SCAN+U+rVV10 (U = 3 eV on W) supercell, relaxed in a fixed cell", "program": "dft", "known_error": ""}, "notes": ["Only the neutral defect was calculated, though in a crystal with a gap a charged one may cost less.", "An element's sites are numbered in the order in which the structure lists them.", "The values leave out spin–orbit coupling.", "The remaining notes are on the crystal's structure and ground state.", "The magnetic orders were compared without spin–orbit coupling, which is strong on W, and can change which is lowest.", "r²SCAN+U+rVV10 can choose the wrong magnetic order, or give one to a crystal that really has none.", "With a U, an order of the d orbitals can distort a crystal far more than it really does."], "caution": "Some of these results are doubtful; see the notes after them.", "values": {"formation_energy_with_its_atom_put_in_its_element_eV": null, "element_as": null, "change_of_net_moment_muB": null}, "structure": {"cell": {"a": 11.805, "b": 6.932, "c": 7.177, "beta": 126.92}, "sites": [["K", "4i", 0.2476, 0, 0.7411], ["W", "2a", 0, 0, 0], ["Cl", "4i", 0.2487, 0, 0.299], ["Cl", "8j", 0.029, 0.2426, 0.7924]], "relaxed_in": "r²SCAN+U+rVV10 (U = 3 eV on W)", "starting_structure": "a calculated one from the Materials Project"}, "ground_state": {"method": "r²SCAN+U+rVV10", "program": "dft", "energy_above_hull_meV_per_atom": 0, "magnetic_order": "antiferromagnetic"}, "notes_on_the_results": {"notes": ["Those differ slightly, which adds to the error of any difference between the runs, and can by itself fail a check.", "Its energy isn't settled. It changes how the orbitals are filled over 5.5 Å away, so the supercell has left the crystal's state. In a supercell of 72 atoms that repeats every 13.7 Å, the calculation gave 2.25 eV for the vacancy on Cl1, against Cl₂'s fitted energy. The vacancy is set against the supercell relaxed without it, which lies 0.04 eV under the undistorted crystal. The cell's net moment changed by 1.00 μB. A lone vacancy's energy in this crystal may be very different, so nothing here counts as a value. A learned potential (PET-OMat) gave DFT its first guess.", "The remaining notes are on the crystal's structure and ground state.", "The crystal's relaxation began in space group Fm-3m with 9 atoms in the primitive cell, and didn't keep that symmetry.", "The gap in r²SCAN+U+rVV10 may be too narrow, but a U on Mo or W can also open a gap in a crystal that is really a metal."]}, "run_times": {"this_property": ["The learned potential PET-OMat, relaxations of a supercell with a vacancy (71 atoms, 3 defect positions): 90 s on 16 vCPUs (AMD EPYC).", "r²SCAN+U+rVV10 relaxation in a fixed cell, 12 runs (4 k-points, spin-polarised): from 2.2 min (72 atoms, 11 steps) to 12 min (71 atoms, 14 steps) on 16 vCPUs (AMD EPYC), summing to 87 min.", "r²SCAN+U+rVV10 single point, 7 runs (spin-polarised): from 11 s (18 atoms, 16 k-points) to 2.6 min (72 atoms, 2×2×2 k-mesh) on 16 vCPUs (AMD EPYC), summing to 10 min.", "r²SCAN+U+rVV10 relaxation in a fixed cell (71 atoms, 4 k-points, spin-polarised, 16 steps): 84 min on 16 vCPUs (AMD EPYC).", "Together these used 49 vCPU-hours.", "Its runs, timed or not, include those on the perfect crystal, but not any shared ones behind its element's energy."]}}